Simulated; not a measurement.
{"formula": "RbTlF4", "space_group": "Pbcm", "property": "band gap", "method": {"name": "HSE06, without phonons or spin–orbit coupling, but for the values that name the coupling", "program": "dft", "known_error": "In our tests on ten ionic halides to which it gave 4 to 6 eV, HSE06 was 1.1 to 2.6 eV narrower than the measured band gap."}, "notes": ["The change that spin–orbit coupling makes to the gap is from HSE06 made self-consistent with it.", "Coordinates of k are in the reciprocal axes of the conventional cell.", "The remaining notes are on the crystal's structure and ground state.", "The crystal's relaxation began in space group Pca2_1 with 24 atoms in the primitive cell, and ended within 0.03 Å of the higher symmetry of space group Pbcm."], "caution": "The crystal's structure or ground state is in some doubt; see the notes after the results.", "structure": {"cell": {"a": 6.226, "b": 8.295, "c": 8.429}, "sites": [["Rb", "4d", 0.4841, 0.1892, 0.25], ["Tl", "4a", 0, 0, 0], ["F", "4c", 0.1417, 0.25, 0], ["F", "4d", 0.1132, 0.5258, 0.25], ["F", "8e", 0.3017, 0.5772, 0.5671]], "relaxed_in": "r²SCAN", "starting_structure": "a calculated one from the Materials Project"}, "values": {"band_gap_eV": 4.54, "gap_type": "indirect", "valence_top_at": "zone-boundary point k = (0.5, 0, 0)", "conduction_bottom_at": "Γ", "least_direct_gap_eV": 4.64, "least_direct_gap_at": "Γ", "band_gap_with_spin_orbit_eV": 4.52, "least_direct_gap_with_spin_orbit_eV": 4.62}, "ground_state": {"method": "r²SCAN", "program": "dft", "energy_above_hull_meV_per_atom": 0, "band_gap_eV": 3.36, "band_gap_with_spin_orbit_eV": 3.34, "magnetic_order": "none"}, "notes_on_the_results": {"notes": ["The remaining notes are on the crystal's structure and ground state.", "Learned potentials relaxed some other structures of this formula and put them higher, and DFT didn't calculate them, so one may still be lower."]}, "run_times": {"this_property": ["HSE06 single point with band energies, 2 runs (24 atoms): 21 s (12 k-points, bands at 1 k-point) and 53 s (3×3×3 k-mesh, bands at 7 k-points) on 16 vCPUs (AMD EPYC).", "HSE06+SOC single point with band energies (24 atoms, 12 k-points, bands at 1 k-point): 2.4 min on 32 vCPUs (AMD EPYC).", "Together these used 96 vCPU-minutes."]}}